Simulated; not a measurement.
{"series": "O₂ molecules in amorphous In–Ga oxide (In:Ga = 1:1)", "what_changes": "the site", "about": "These values are gathered from the members' own records, and the series may have further members that aren't given here. A pair of members is compared in the methods that have both. The methods disagree on it if two put it in opposite orders, each by more than any stated margin, and it's otherwise too close to tell if one is within that margin. Signs are counted likewise. A percentage is null where the mean size is within the margin. Agreement between methods doesn't show that they're right.", "quantities": [{"quantity": "the level (0/−2) from the conduction edge, in eV", "methods_and_checks": ["Plane-wave PAW DFT in our DFT code, in periodic amorphous cells of about 72 metal atoms that a learned potential quenched and r²SCAN relaxed. r²SCAN found the structures, and the hybrids are single points there. DD-PBE0 has 1/ε∞ of exact exchange, and HISS is a double range-separated hybrid. Each site is an O that was chosen beside its cell's widest void. \"HSE06, relaxed\" is no single point, but has each structure converged again in HSE06. At each charge DFT relaxed starting structures about the site. Where a first round of those gave a form of the wanted sort, with an even number of electrons, a learned potential proposed more. The lowest form of that sort was taken, which needn't be the lowest in the cell. Where hops were searched, it then settled, step by step, into any lower minimum that it reaches with its charge kept, either over less than 0.2 eV or, if that minimum is no hop away, by a way no higher than its lowest hop. The film wasn't annealed about it. The two added O stay bonded: as a molecule at 0, a superoxide at −1 and a peroxide at −2. Unlike other even forms, the molecule was relaxed with spin, as a triplet, and has to keep at least 1.4 of its spin of 2 on its own atoms. Two separate added O may lie lower, and so may the charge −4, as two oxide ions. The first starts lay within about 3.5 Å of the chosen O, and were followed wherever they relaxed to. No dispersion correction was added, which would lower a molecule's energy in the film. Its turning and rattling are treated as harmonic vibrations, which is crude in a wide void. A formation energy has the Fermi level at the same method's conduction edge, counts O from ½O₂ at rest, and has Kumagai and Oba's correction for a charge's images. A level (q/q′) is the Fermi level at which those charges' lowest forms tie. Unless they say otherwise, levels are counted from the same method's conduction edge in the perfect cell, with its atoms at rest, so a positive one is in the band. The valence edge is that cell's highest filled level, and a level under it means that the holes would rather be in the band. Two charges' forms may lie at different places, and what is calculated from both then includes the energy of that move. A site that has no such form, as one that traps nothing, has no value. At 30 sites of ten such defects in three compositions, r²SCAN's search was repeated with up to twice the starts and other random shakes. Of their 55 forms, 51 kept their energy within 0.05 eV. The other four differed by 0.3 to 0.5 eV (20 to 35% of r²SCAN's mean gap), two each way, so a search can miss a lower form. In cells four times as large, relaxed again in r²SCAN at the lower cutoff and with no new search, 55 formation energies moved by 0.13 eV, and 39 levels by 0.12 (root mean squares; both about 9% of that gap). Those of charged added O, of two holes and of two trapped electrons moved by up to 0.5. At the same structures, 16 r²SCAN levels differed in VASP by 0.04 eV, and 47 formation energies by 0.08 (root mean squares; 3 and 6% of that gap). From each method's conduction edge, 27 two-electron levels of added O, and of N, F or Cl in an O's place, lay on average 0.60 eV higher in r²SCAN than in the RPA with G₀W₀'s edge, and 0.42 higher in HSE06 (20 and 14% of G₀W₀'s gap). DD-PBE0's and HISS's differed from the RPA's by 2 and 4% of it (root mean squares). No energy or level of this defect in an amorphous film was compared with a measurement, so those and their trends with composition are unchecked. We found no sound measured energy of a peroxide of In, Ga or Zn. In crystals, the enthalpies of making Li₂O₂, SrO₂ and BaO₂ from their metals' oxides and O₂ were compared with measured ones, at 298 K and with r²SCAN's harmonic modes. HSE06's were too high by 0.29 eV for each added O (a root mean square; 49% of their size), which misses our bar of 0.2 eV, DD-PBE0's by 49%, HISS's by 41% and r²SCAN's by 27%. HSE06's changes between metals were off by 17% of the measured changes, within our bar of 50%. HSE06's gap of amorphous InGaZnO₄ is 21% under measured ones, and DD-PBE0's and HISS's are 8 to 9% over."], "members": [{"member": "cell 1, site 130", "r²SCAN": -0.47, "HSE06": -0.73, "DD-PBE0": -1.14, "HISS": -1.27, "HSE06, relaxed": -0.77}, {"member": "cell 2, site 78", "note": "Its charges' forms lie 6.9 Å apart.", "r²SCAN": -0.3, "HSE06": -0.52, "DD-PBE0": -0.93, "HISS": -0.97}, {"member": "cell 3, site 175", "note": "Its charges' forms lie 2.3 Å apart.", "r²SCAN": 0.02, "HSE06": -0.1, "DD-PBE0": -0.49, "HISS": -0.44, "HSE06, relaxed": -0.14}, {"member": "cell 4, site 160", "note": "Its charges' forms lie 5.5 Å apart.", "r²SCAN": -0.33, "HSE06": -0.43, "DD-PBE0": -0.82, "HISS": -0.79, "HSE06, relaxed": -0.48}, {"member": "cell 5, site 128", "note": "Its charges' forms lie 4.4 Å apart.", "r²SCAN": -0.33, "HSE06": -0.54, "DD-PBE0": -0.94, "HISS": -1.0, "HSE06, relaxed": -0.56}, {"member": "cell 6, site 174", "note": "Its charges' forms lie 2.5 Å apart.", "r²SCAN": -0.48, "HSE06": -0.66, "DD-PBE0": -1.07, "HISS": -1.14, "HSE06, relaxed": -0.7}, {"member": "cell 7, site 88", "note": "Its charges' forms lie 2.1 Å apart. A form of it settled lower while its hops were searched.", "r²SCAN": -0.42, "HSE06": -0.6, "DD-PBE0": -1.0, "HISS": -1.03, "HSE06, relaxed": -0.61}, {"member": "cell 8, site 135", "r²SCAN": -0.58, "HSE06": -0.79, "DD-PBE0": -1.19, "HISS": -1.24, "HSE06, relaxed": -0.83}], "agreement": {"margin": 0.05, "all methods": {"on_each_member's_sign": {"agree": 7, "disagree": 0, "too_close_to_tell": 1}, "on_each_pair's_order": {"agree": 21, "disagree": 0, "too_close_to_tell": 7}}, "HSE06 against r²SCAN": {"on_each_member's_sign": {"agree": 7, "disagree": 0, "too_close_to_tell": 1}, "on_each_pair's_order": {"agree": 23, "disagree": 0, "too_close_to_tell": 5}, "mean_difference": -0.185, "mean_absolute_difference_as_percent_of_the_mean_size": 50.5, "mean_absolute_difference_in_changes_between_members_as_percent_of_their_mean_size": 31.0}, "DD-PBE0 against r²SCAN": {"on_each_member's_sign": {"agree": 7, "disagree": 0, "too_close_to_tell": 1}, "on_each_pair's_order": {"agree": 22, "disagree": 0, "too_close_to_tell": 6}, "mean_difference": -0.586, "mean_absolute_difference_as_percent_of_the_mean_size": 160.1, "mean_absolute_difference_in_changes_between_members_as_percent_of_their_mean_size": 35.1}, "HISS against r²SCAN": {"on_each_member's_sign": {"agree": 7, "disagree": 0, "too_close_to_tell": 1}, "on_each_pair's_order": {"agree": 21, "disagree": 0, "too_close_to_tell": 7}, "mean_difference": -0.624, "mean_absolute_difference_as_percent_of_the_mean_size": 170.3, "mean_absolute_difference_in_changes_between_members_as_percent_of_their_mean_size": 64.3}, "HSE06, relaxed against r²SCAN": {"on_each_member's_sign": {"agree": 6, "disagree": 0, "too_close_to_tell": 1}, "on_each_pair's_order": {"agree": 17, "disagree": 0, "too_close_to_tell": 4}, "mean_difference": -0.214, "mean_absolute_difference_as_percent_of_the_mean_size": 57.0, "mean_absolute_difference_in_changes_between_members_as_percent_of_their_mean_size": 29.9}}}, {"quantity": "the level (0/−1) from the conduction edge, in eV", "methods_and_checks": ["Plane-wave PAW DFT in our DFT code, in periodic amorphous cells of about 72 metal atoms that a learned potential quenched and r²SCAN relaxed. r²SCAN found the structures, and the hybrids are single points there. DD-PBE0 has 1/ε∞ of exact exchange, and HISS is a double range-separated hybrid. Each site is an O that was chosen beside its cell's widest void. \"HSE06, relaxed\" is no single point, but has each structure converged again in HSE06. At each charge DFT relaxed starting structures about the site. Where a first round of those gave a form of the wanted sort, with an even number of electrons, a learned potential proposed more. The lowest form of that sort was taken, which needn't be the lowest in the cell. Where hops were searched, it then settled, step by step, into any lower minimum that it reaches with its charge kept, either over less than 0.2 eV or, if that minimum is no hop away, by a way no higher than its lowest hop. The film wasn't annealed about it. The two added O stay bonded: as a molecule at 0, a superoxide at −1 and a peroxide at −2. Unlike other even forms, the molecule was relaxed with spin, as a triplet, and has to keep at least 1.4 of its spin of 2 on its own atoms. Two separate added O may lie lower, and so may the charge −4, as two oxide ions. The first starts lay within about 3.5 Å of the chosen O, and were followed wherever they relaxed to. No dispersion correction was added, which would lower a molecule's energy in the film. Its turning and rattling are treated as harmonic vibrations, which is crude in a wide void. A formation energy has the Fermi level at the same method's conduction edge, counts O from ½O₂ at rest, and has Kumagai and Oba's correction for a charge's images. A level (q/q′) is the Fermi level at which those charges' lowest forms tie. Unless they say otherwise, levels are counted from the same method's conduction edge in the perfect cell, with its atoms at rest, so a positive one is in the band. The valence edge is that cell's highest filled level, and a level under it means that the holes would rather be in the band. Two charges' forms may lie at different places, and what is calculated from both then includes the energy of that move. A site that has no such form, as one that traps nothing, has no value. At 30 sites of ten such defects in three compositions, r²SCAN's search was repeated with up to twice the starts and other random shakes. Of their 55 forms, 51 kept their energy within 0.05 eV. The other four differed by 0.3 to 0.5 eV (20 to 35% of r²SCAN's mean gap), two each way, so a search can miss a lower form. In cells four times as large, relaxed again in r²SCAN at the lower cutoff and with no new search, 55 formation energies moved by 0.13 eV, and 39 levels by 0.12 (root mean squares; both about 9% of that gap). Those of charged added O, of two holes and of two trapped electrons moved by up to 0.5. At the same structures, 16 r²SCAN levels differed in VASP by 0.04 eV, and 47 formation energies by 0.08 (root mean squares; 3 and 6% of that gap). From each method's conduction edge, 27 two-electron levels of added O, and of N, F or Cl in an O's place, lay on average 0.60 eV higher in r²SCAN than in the RPA with G₀W₀'s edge, and 0.42 higher in HSE06 (20 and 14% of G₀W₀'s gap). DD-PBE0's and HISS's differed from the RPA's by 2 and 4% of it (root mean squares). No energy or level of this defect in an amorphous film was compared with a measurement, so those and their trends with composition are unchecked. We found no sound measured energy of a peroxide of In, Ga or Zn. In crystals, the enthalpies of making Li₂O₂, SrO₂ and BaO₂ from their metals' oxides and O₂ were compared with measured ones, at 298 K and with r²SCAN's harmonic modes. HSE06's were too high by 0.29 eV for each added O (a root mean square; 49% of their size), which misses our bar of 0.2 eV, DD-PBE0's by 49%, HISS's by 41% and r²SCAN's by 27%. HSE06's changes between metals were off by 17% of the measured changes, within our bar of 50%. HSE06's gap of amorphous InGaZnO₄ is 21% under measured ones, and DD-PBE0's and HISS's are 8 to 9% over."], "members": [{"member": "cell 1, site 130", "r²SCAN": -0.5, "HSE06": -0.66, "DD-PBE0": -1.06, "HISS": -1.08, "HSE06, relaxed": -0.7}, {"member": "cell 2, site 78", "r²SCAN": -0.31, "HSE06": -0.54, "DD-PBE0": -0.95, "HISS": -1.06, "HSE06, relaxed": -0.58}, {"member": "cell 3, site 175", "r²SCAN": -0.2, "HSE06": -0.39, "DD-PBE0": -0.79, "HISS": -0.81, "HSE06, relaxed": -0.43}, {"member": "cell 4, site 160", "note": "Its charges' forms lie 5.8 Å apart.", "r²SCAN": -0.41, "HSE06": -0.5, "DD-PBE0": -0.9, "HISS": -0.9, "HSE06, relaxed": -0.53}, {"member": "cell 5, site 128", "r²SCAN": -0.62, "HSE06": -0.92, "DD-PBE0": -1.34, "HISS": -1.45, "HSE06, relaxed": -0.93}, {"member": "cell 6, site 174", "note": "Its charges' forms lie 4.6 Å apart.", "r²SCAN": -0.11, "HSE06": -0.27, "DD-PBE0": -0.71, "HISS": -0.88, "HSE06, relaxed": -0.32}, {"member": "cell 7, site 88", "note": "A form of it settled lower while its hops were searched.", "r²SCAN": -0.79, "HSE06": -1.01, "DD-PBE0": -1.41, "HISS": -1.43, "HSE06, relaxed": -0.98}, {"member": "cell 8, site 135", "r²SCAN": -0.65, "HSE06": -0.91, "DD-PBE0": -1.32, "HISS": -1.43, "HSE06, relaxed": -0.94}], "agreement": {"margin": 0.05, "all methods": {"on_each_member's_sign": {"agree": 8, "disagree": 0}, "on_each_pair's_order": {"agree": 21, "disagree": 2, "too_close_to_tell": 5}}, "HSE06 against r²SCAN": {"on_each_member's_sign": {"agree": 8, "disagree": 0}, "on_each_pair's_order": {"agree": 26, "disagree": 0, "too_close_to_tell": 2}, "mean_difference": -0.201, "mean_absolute_difference_as_percent_of_the_mean_size": 44.8, "mean_absolute_difference_in_changes_between_members_as_percent_of_their_mean_size": 27.5}, "DD-PBE0 against r²SCAN": {"on_each_member's_sign": {"agree": 8, "disagree": 0}, "on_each_pair's_order": {"agree": 26, "disagree": 0, "too_close_to_tell": 2}, "mean_difference": -0.611, "mean_absolute_difference_as_percent_of_the_mean_size": 136.2, "mean_absolute_difference_in_changes_between_members_as_percent_of_their_mean_size": 29.0}, "HISS against r²SCAN": {"on_each_member's_sign": {"agree": 8, "disagree": 0}, "on_each_pair's_order": {"agree": 21, "disagree": 2, "too_close_to_tell": 5}, "mean_difference": -0.681, "mean_absolute_difference_as_percent_of_the_mean_size": 151.8, "mean_absolute_difference_in_changes_between_members_as_percent_of_their_mean_size": 49.4}, "HSE06, relaxed against r²SCAN": {"on_each_member's_sign": {"agree": 8, "disagree": 0}, "on_each_pair's_order": {"agree": 24, "disagree": 0, "too_close_to_tell": 4}, "mean_difference": -0.227, "mean_absolute_difference_as_percent_of_the_mean_size": 50.7, "mean_absolute_difference_in_changes_between_members_as_percent_of_their_mean_size": 25.7}}}, {"quantity": "the level (−1/−2) from the conduction edge, in eV", "methods_and_checks": ["Plane-wave PAW DFT in our DFT code, in periodic amorphous cells of about 72 metal atoms that a learned potential quenched and r²SCAN relaxed. r²SCAN found the structures, and the hybrids are single points there. DD-PBE0 has 1/ε∞ of exact exchange, and HISS is a double range-separated hybrid. Each site is an O that was chosen beside its cell's widest void. \"HSE06, relaxed\" is no single point, but has each structure converged again in HSE06. At each charge DFT relaxed starting structures about the site. Where a first round of those gave a form of the wanted sort, with an even number of electrons, a learned potential proposed more. The lowest form of that sort was taken, which needn't be the lowest in the cell. Where hops were searched, it then settled, step by step, into any lower minimum that it reaches with its charge kept, either over less than 0.2 eV or, if that minimum is no hop away, by a way no higher than its lowest hop. The film wasn't annealed about it. The two added O stay bonded: as a molecule at 0, a superoxide at −1 and a peroxide at −2. Unlike other even forms, the molecule was relaxed with spin, as a triplet, and has to keep at least 1.4 of its spin of 2 on its own atoms. Two separate added O may lie lower, and so may the charge −4, as two oxide ions. The first starts lay within about 3.5 Å of the chosen O, and were followed wherever they relaxed to. No dispersion correction was added, which would lower a molecule's energy in the film. Its turning and rattling are treated as harmonic vibrations, which is crude in a wide void. A formation energy has the Fermi level at the same method's conduction edge, counts O from ½O₂ at rest, and has Kumagai and Oba's correction for a charge's images. A level (q/q′) is the Fermi level at which those charges' lowest forms tie. Unless they say otherwise, levels are counted from the same method's conduction edge in the perfect cell, with its atoms at rest, so a positive one is in the band. The valence edge is that cell's highest filled level, and a level under it means that the holes would rather be in the band. Two charges' forms may lie at different places, and what is calculated from both then includes the energy of that move. A site that has no such form, as one that traps nothing, has no value. At 30 sites of ten such defects in three compositions, r²SCAN's search was repeated with up to twice the starts and other random shakes. Of their 55 forms, 51 kept their energy within 0.05 eV. The other four differed by 0.3 to 0.5 eV (20 to 35% of r²SCAN's mean gap), two each way, so a search can miss a lower form. In cells four times as large, relaxed again in r²SCAN at the lower cutoff and with no new search, 55 formation energies moved by 0.13 eV, and 39 levels by 0.12 (root mean squares; both about 9% of that gap). Those of charged added O, of two holes and of two trapped electrons moved by up to 0.5. At the same structures, 16 r²SCAN levels differed in VASP by 0.04 eV, and 47 formation energies by 0.08 (root mean squares; 3 and 6% of that gap). From each method's conduction edge, 27 two-electron levels of added O, and of N, F or Cl in an O's place, lay on average 0.60 eV higher in r²SCAN than in the RPA with G₀W₀'s edge, and 0.42 higher in HSE06 (20 and 14% of G₀W₀'s gap). DD-PBE0's and HISS's differed from the RPA's by 2 and 4% of it (root mean squares). No energy or level of this defect in an amorphous film was compared with a measurement, so those and their trends with composition are unchecked. We found no sound measured energy of a peroxide of In, Ga or Zn. In crystals, the enthalpies of making Li₂O₂, SrO₂ and BaO₂ from their metals' oxides and O₂ were compared with measured ones, at 298 K and with r²SCAN's harmonic modes. HSE06's were too high by 0.29 eV for each added O (a root mean square; 49% of their size), which misses our bar of 0.2 eV, DD-PBE0's by 49%, HISS's by 41% and r²SCAN's by 27%. HSE06's changes between metals were off by 17% of the measured changes, within our bar of 50%. HSE06's gap of amorphous InGaZnO₄ is 21% under measured ones, and DD-PBE0's and HISS's are 8 to 9% over."], "members": [{"member": "cell 1, site 130", "note": "Its charges' forms lie 2.1 Å apart.", "r²SCAN": -0.44, "HSE06": -0.79, "DD-PBE0": -1.23, "HISS": -1.45, "HSE06, relaxed": -0.83}, {"member": "cell 2, site 78", "note": "Its charges' forms lie 7.2 Å apart.", "r²SCAN": -0.28, "HSE06": -0.5, "DD-PBE0": -0.9, "HISS": -0.87}, {"member": "cell 3, site 175", "r²SCAN": 0.25, "HSE06": 0.2, "DD-PBE0": -0.18, "HISS": -0.06, "HSE06, relaxed": 0.16}, {"member": "cell 4, site 160", "r²SCAN": -0.25, "HSE06": -0.36, "DD-PBE0": -0.74, "HISS": -0.67, "HSE06, relaxed": -0.43}, {"member": "cell 5, site 128", "note": "Its charges' forms lie 4.3 Å apart.", "r²SCAN": -0.03, "HSE06": -0.16, "DD-PBE0": -0.55, "HISS": -0.55, "HSE06, relaxed": -0.19}, {"member": "cell 6, site 174", "note": "Its charges' forms lie 2.6 Å apart.", "r²SCAN": -0.85, "HSE06": -1.05, "DD-PBE0": -1.44, "HISS": -1.4, "HSE06, relaxed": -1.08}, {"member": "cell 7, site 88", "r²SCAN": -0.05, "HSE06": -0.2, "DD-PBE0": -0.59, "HISS": -0.62, "HSE06, relaxed": -0.23}, {"member": "cell 8, site 135", "r²SCAN": -0.5, "HSE06": -0.66, "DD-PBE0": -1.06, "HISS": -1.05, "HSE06, relaxed": -0.71}], "agreement": {"margin": 0.05, "all methods": {"on_each_member's_sign": {"agree": 5, "disagree": 1, "too_close_to_tell": 2}, "on_each_pair's_order": {"agree": 23, "disagree": 1, "too_close_to_tell": 4}}, "HSE06 against r²SCAN": {"on_each_member's_sign": {"agree": 6, "disagree": 0, "too_close_to_tell": 2}, "on_each_pair's_order": {"agree": 25, "disagree": 1, "too_close_to_tell": 2}, "mean_difference": -0.171, "mean_absolute_difference_as_percent_of_the_mean_size": 51.7, "mean_absolute_difference_in_changes_between_members_as_percent_of_their_mean_size": 25.5}, "DD-PBE0 against r²SCAN": {"on_each_member's_sign": {"agree": 5, "disagree": 1, "too_close_to_tell": 2}, "on_each_pair's_order": {"agree": 25, "disagree": 1, "too_close_to_tell": 2}, "mean_difference": -0.568, "mean_absolute_difference_as_percent_of_the_mean_size": 171.3, "mean_absolute_difference_in_changes_between_members_as_percent_of_their_mean_size": 30.2}, "HISS against r²SCAN": {"on_each_member's_sign": {"agree": 5, "disagree": 1, "too_close_to_tell": 2}, "on_each_pair's_order": {"agree": 23, "disagree": 1, "too_close_to_tell": 4}, "mean_difference": -0.565, "mean_absolute_difference_as_percent_of_the_mean_size": 170.6, "mean_absolute_difference_in_changes_between_members_as_percent_of_their_mean_size": 52.4}, "HSE06, relaxed against r²SCAN": {"on_each_member's_sign": {"agree": 5, "disagree": 0, "too_close_to_tell": 2}, "on_each_pair's_order": {"agree": 19, "disagree": 1, "too_close_to_tell": 1}, "mean_difference": -0.206, "mean_absolute_difference_as_percent_of_the_mean_size": 60.8, "mean_absolute_difference_in_changes_between_members_as_percent_of_their_mean_size": 23.1}}}, {"quantity": "the correlation energy U, which is the second electron's level less the first's, in eV", "methods_and_checks": ["Plane-wave PAW DFT in our DFT code, in periodic amorphous cells of about 72 metal atoms that a learned potential quenched and r²SCAN relaxed. r²SCAN found the structures, and the hybrids are single points there. DD-PBE0 has 1/ε∞ of exact exchange, and HISS is a double range-separated hybrid. Each site is an O that was chosen beside its cell's widest void. \"HSE06, relaxed\" is no single point, but has each structure converged again in HSE06. At each charge DFT relaxed starting structures about the site. Where a first round of those gave a form of the wanted sort, with an even number of electrons, a learned potential proposed more. The lowest form of that sort was taken, which needn't be the lowest in the cell. Where hops were searched, it then settled, step by step, into any lower minimum that it reaches with its charge kept, either over less than 0.2 eV or, if that minimum is no hop away, by a way no higher than its lowest hop. The film wasn't annealed about it. The two added O stay bonded: as a molecule at 0, a superoxide at −1 and a peroxide at −2. Unlike other even forms, the molecule was relaxed with spin, as a triplet, and has to keep at least 1.4 of its spin of 2 on its own atoms. Two separate added O may lie lower, and so may the charge −4, as two oxide ions. The first starts lay within about 3.5 Å of the chosen O, and were followed wherever they relaxed to. No dispersion correction was added, which would lower a molecule's energy in the film. Its turning and rattling are treated as harmonic vibrations, which is crude in a wide void. A formation energy has the Fermi level at the same method's conduction edge, counts O from ½O₂ at rest, and has Kumagai and Oba's correction for a charge's images. A level (q/q′) is the Fermi level at which those charges' lowest forms tie. Unless they say otherwise, levels are counted from the same method's conduction edge in the perfect cell, with its atoms at rest, so a positive one is in the band. The valence edge is that cell's highest filled level, and a level under it means that the holes would rather be in the band. Two charges' forms may lie at different places, and what is calculated from both then includes the energy of that move. A site that has no such form, as one that traps nothing, has no value. At 30 sites of ten such defects in three compositions, r²SCAN's search was repeated with up to twice the starts and other random shakes. Of their 55 forms, 51 kept their energy within 0.05 eV. The other four differed by 0.3 to 0.5 eV (20 to 35% of r²SCAN's mean gap), two each way, so a search can miss a lower form. In cells four times as large, relaxed again in r²SCAN at the lower cutoff and with no new search, 55 formation energies moved by 0.13 eV, and 39 levels by 0.12 (root mean squares; both about 9% of that gap). Those of charged added O, of two holes and of two trapped electrons moved by up to 0.5. At the same structures, 16 r²SCAN levels differed in VASP by 0.04 eV, and 47 formation energies by 0.08 (root mean squares; 3 and 6% of that gap). From each method's conduction edge, 27 two-electron levels of added O, and of N, F or Cl in an O's place, lay on average 0.60 eV higher in r²SCAN than in the RPA with G₀W₀'s edge, and 0.42 higher in HSE06 (20 and 14% of G₀W₀'s gap). DD-PBE0's and HISS's differed from the RPA's by 2 and 4% of it (root mean squares). No energy or level of this defect in an amorphous film was compared with a measurement, so those and their trends with composition are unchecked. We found no sound measured energy of a peroxide of In, Ga or Zn. In crystals, the enthalpies of making Li₂O₂, SrO₂ and BaO₂ from their metals' oxides and O₂ were compared with measured ones, at 298 K and with r²SCAN's harmonic modes. HSE06's were too high by 0.29 eV for each added O (a root mean square; 49% of their size), which misses our bar of 0.2 eV, DD-PBE0's by 49%, HISS's by 41% and r²SCAN's by 27%. HSE06's changes between metals were off by 17% of the measured changes, within our bar of 50%. HSE06's gap of amorphous InGaZnO₄ is 21% under measured ones, and DD-PBE0's and HISS's are 8 to 9% over."], "members": [{"member": "cell 1, site 130", "note": "Its charges' forms lie up to 2.1 Å apart.", "r²SCAN": 0.06, "HSE06": -0.13, "DD-PBE0": -0.17, "HISS": -0.37, "HSE06, relaxed": -0.12}, {"member": "cell 2, site 78", "note": "Its charges' forms lie up to 7.2 Å apart.", "r²SCAN": 0.03, "HSE06": 0.04, "DD-PBE0": 0.05, "HISS": 0.18}, {"member": "cell 3, site 175", "note": "Its charges' forms lie up to 2.3 Å apart.", "r²SCAN": 0.46, "HSE06": 0.59, "DD-PBE0": 0.61, "HISS": 0.75, "HSE06, relaxed": 0.59}, {"member": "cell 4, site 160", "note": "Its charges' forms lie up to 5.8 Å apart.", "r²SCAN": 0.16, "HSE06": 0.15, "DD-PBE0": 0.16, "HISS": 0.23, "HSE06, relaxed": 0.1}, {"member": "cell 5, site 128", "note": "Its charges' forms lie up to 4.4 Å apart.", "r²SCAN": 0.59, "HSE06": 0.77, "DD-PBE0": 0.79, "HISS": 0.9, "HSE06, relaxed": 0.74}, {"member": "cell 6, site 174", "note": "Its charges' forms lie up to 4.6 Å apart.", "r²SCAN": -0.74, "HSE06": -0.77, "DD-PBE0": -0.73, "HISS": -0.52, "HSE06, relaxed": -0.76}, {"member": "cell 7, site 88", "note": "Its charges' forms lie up to 2.1 Å apart. A form of it settled lower while its hops were searched.", "r²SCAN": 0.74, "HSE06": 0.8, "DD-PBE0": 0.81, "HISS": 0.82, "HSE06, relaxed": 0.75}, {"member": "cell 8, site 135", "r²SCAN": 0.15, "HSE06": 0.25, "DD-PBE0": 0.26, "HISS": 0.38, "HSE06, relaxed": 0.23}], "agreement": {"margin": 0.05, "all methods": {"on_each_member's_sign": {"agree": 6, "disagree": 1, "too_close_to_tell": 1}, "on_each_pair's_order": {"agree": 24, "disagree": 1, "too_close_to_tell": 3}}, "HSE06 against r²SCAN": {"on_each_member's_sign": {"agree": 6, "disagree": 1, "too_close_to_tell": 1}, "on_each_pair's_order": {"agree": 25, "disagree": 0, "too_close_to_tell": 3}, "mean_difference": 0.0312, "mean_absolute_difference_as_percent_of_the_mean_size": 24.2, "mean_absolute_difference_in_changes_between_members_as_percent_of_their_mean_size": 26.2}, "DD-PBE0 against r²SCAN": {"on_each_member's_sign": {"agree": 6, "disagree": 1, "too_close_to_tell": 1}, "on_each_pair's_order": {"agree": 25, "disagree": 0, "too_close_to_tell": 3}, "mean_difference": 0.0413, "mean_absolute_difference_as_percent_of_the_mean_size": 27.0, "mean_absolute_difference_in_changes_between_members_as_percent_of_their_mean_size": 28.6}, "HISS against r²SCAN": {"on_each_member's_sign": {"agree": 6, "disagree": 1, "too_close_to_tell": 1}, "on_each_pair's_order": {"agree": 24, "disagree": 1, "too_close_to_tell": 3}, "mean_difference": 0.115, "mean_absolute_difference_as_percent_of_the_mean_size": 60.8, "mean_absolute_difference_in_changes_between_members_as_percent_of_their_mean_size": 47.3}, "HSE06, relaxed against r²SCAN": {"on_each_member's_sign": {"agree": 6, "disagree": 1}, "on_each_pair's_order": {"agree": 19, "disagree": 0, "too_close_to_tell": 2}, "mean_difference": 0.0157, "mean_absolute_difference_as_percent_of_the_mean_size": 21.7, "mean_absolute_difference_in_changes_between_members_as_percent_of_their_mean_size": 25.3}}}, {"quantity": "the formation energy at charge 0, in eV", "methods_and_checks": ["Plane-wave PAW DFT in our DFT code, in periodic amorphous cells of about 72 metal atoms that a learned potential quenched and r²SCAN relaxed. r²SCAN found the structures, and the hybrids are single points there. DD-PBE0 has 1/ε∞ of exact exchange, and HISS is a double range-separated hybrid. Each site is an O that was chosen beside its cell's widest void. \"HSE06, relaxed\" is no single point, but has each structure converged again in HSE06. At each charge DFT relaxed starting structures about the site. Where a first round of those gave a form of the wanted sort, with an even number of electrons, a learned potential proposed more. The lowest form of that sort was taken, which needn't be the lowest in the cell. Where hops were searched, it then settled, step by step, into any lower minimum that it reaches with its charge kept, either over less than 0.2 eV or, if that minimum is no hop away, by a way no higher than its lowest hop. The film wasn't annealed about it. The two added O stay bonded: as a molecule at 0, a superoxide at −1 and a peroxide at −2. Unlike other even forms, the molecule was relaxed with spin, as a triplet, and has to keep at least 1.4 of its spin of 2 on its own atoms. Two separate added O may lie lower, and so may the charge −4, as two oxide ions. The first starts lay within about 3.5 Å of the chosen O, and were followed wherever they relaxed to. No dispersion correction was added, which would lower a molecule's energy in the film. Its turning and rattling are treated as harmonic vibrations, which is crude in a wide void. A formation energy has the Fermi level at the same method's conduction edge, counts O from ½O₂ at rest, and has Kumagai and Oba's correction for a charge's images. A level (q/q′) is the Fermi level at which those charges' lowest forms tie. Unless they say otherwise, levels are counted from the same method's conduction edge in the perfect cell, with its atoms at rest, so a positive one is in the band. The valence edge is that cell's highest filled level, and a level under it means that the holes would rather be in the band. Two charges' forms may lie at different places, and what is calculated from both then includes the energy of that move. A site that has no such form, as one that traps nothing, has no value. At 30 sites of ten such defects in three compositions, r²SCAN's search was repeated with up to twice the starts and other random shakes. Of their 55 forms, 51 kept their energy within 0.05 eV. The other four differed by 0.3 to 0.5 eV (20 to 35% of r²SCAN's mean gap), two each way, so a search can miss a lower form. In cells four times as large, relaxed again in r²SCAN at the lower cutoff and with no new search, 55 formation energies moved by 0.13 eV, and 39 levels by 0.12 (root mean squares; both about 9% of that gap). Those of charged added O, of two holes and of two trapped electrons moved by up to 0.5. At the same structures, 16 r²SCAN levels differed in VASP by 0.04 eV, and 47 formation energies by 0.08 (root mean squares; 3 and 6% of that gap). From each method's conduction edge, 27 two-electron levels of added O, and of N, F or Cl in an O's place, lay on average 0.60 eV higher in r²SCAN than in the RPA with G₀W₀'s edge, and 0.42 higher in HSE06 (20 and 14% of G₀W₀'s gap). DD-PBE0's and HISS's differed from the RPA's by 2 and 4% of it (root mean squares). No energy or level of this defect in an amorphous film was compared with a measurement, so those and their trends with composition are unchecked. We found no sound measured energy of a peroxide of In, Ga or Zn. In crystals, the enthalpies of making Li₂O₂, SrO₂ and BaO₂ from their metals' oxides and O₂ were compared with measured ones, at 298 K and with r²SCAN's harmonic modes. HSE06's were too high by 0.29 eV for each added O (a root mean square; 49% of their size), which misses our bar of 0.2 eV, DD-PBE0's by 49%, HISS's by 41% and r²SCAN's by 27%. HSE06's changes between metals were off by 17% of the measured changes, within our bar of 50%. HSE06's gap of amorphous InGaZnO₄ is 21% under measured ones, and DD-PBE0's and HISS's are 8 to 9% over."], "members": [{"member": "cell 1, site 130", "r²SCAN": 0.75, "HSE06": 1.21, "DD-PBE0": 1.19, "HISS": 1.12, "HSE06, relaxed": 1.2}, {"member": "cell 2, site 78", "r²SCAN": 0.79, "HSE06": 1.27, "DD-PBE0": 1.26, "HISS": 1.23, "HSE06, relaxed": 1.26}, {"member": "cell 3, site 175", "r²SCAN": 0.57, "HSE06": 0.98, "DD-PBE0": 0.96, "HISS": 0.87, "HSE06, relaxed": 0.97}, {"member": "cell 4, site 160", "r²SCAN": 0.42, "HSE06": 0.81, "DD-PBE0": 0.79, "HISS": 0.7, "HSE06, relaxed": 0.8}, {"member": "cell 5, site 128", "r²SCAN": 1.33, "HSE06": 1.89, "DD-PBE0": 1.89, "HISS": 1.91, "HSE06, relaxed": 1.86}, {"member": "cell 6, site 174", "r²SCAN": 0.36, "HSE06": 0.76, "DD-PBE0": 0.74, "HISS": 0.67, "HSE06, relaxed": 0.75}, {"member": "cell 7, site 88", "note": "A form of it settled lower while its hops were searched.", "r²SCAN": 0.4, "HSE06": 0.91, "DD-PBE0": 0.89, "HISS": 0.88, "HSE06, relaxed": 0.83}, {"member": "cell 8, site 135", "r²SCAN": 1.35, "HSE06": 1.79, "DD-PBE0": 1.76, "HISS": 1.63, "HSE06, relaxed": 1.78}], "agreement": {"margin": 0.05, "all methods": {"on_each_member's_sign": {"agree": 8, "disagree": 0}, "on_each_pair's_order": {"agree": 22, "disagree": 0, "too_close_to_tell": 6}}, "HSE06 against r²SCAN": {"on_each_member's_sign": {"agree": 8, "disagree": 0}, "on_each_pair's_order": {"agree": 23, "disagree": 0, "too_close_to_tell": 5}, "mean_difference": 0.456, "mean_absolute_difference_as_percent_of_the_mean_size": 61.1, "mean_absolute_difference_in_changes_between_members_as_percent_of_their_mean_size": 15.3}, "DD-PBE0 against r²SCAN": {"on_each_member's_sign": {"agree": 8, "disagree": 0}, "on_each_pair's_order": {"agree": 23, "disagree": 0, "too_close_to_tell": 5}, "mean_difference": 0.439, "mean_absolute_difference_as_percent_of_the_mean_size": 58.8, "mean_absolute_difference_in_changes_between_members_as_percent_of_their_mean_size": 16.7}, "HISS against r²SCAN": {"on_each_member's_sign": {"agree": 8, "disagree": 0}, "on_each_pair's_order": {"agree": 22, "disagree": 0, "too_close_to_tell": 6}, "mean_difference": 0.38, "mean_absolute_difference_as_percent_of_the_mean_size": 50.9, "mean_absolute_difference_in_changes_between_members_as_percent_of_their_mean_size": 27.8}, "HSE06, relaxed against r²SCAN": {"on_each_member's_sign": {"agree": 8, "disagree": 0}, "on_each_pair's_order": {"agree": 23, "disagree": 0, "too_close_to_tell": 5}, "mean_difference": 0.435, "mean_absolute_difference_as_percent_of_the_mean_size": 58.3, "mean_absolute_difference_in_changes_between_members_as_percent_of_their_mean_size": 12.4}}}, {"quantity": "the formation energy at charge −1, in eV", "methods_and_checks": ["Plane-wave PAW DFT in our DFT code, in periodic amorphous cells of about 72 metal atoms that a learned potential quenched and r²SCAN relaxed. r²SCAN found the structures, and the hybrids are single points there. DD-PBE0 has 1/ε∞ of exact exchange, and HISS is a double range-separated hybrid. Each site is an O that was chosen beside its cell's widest void. \"HSE06, relaxed\" is no single point, but has each structure converged again in HSE06. At each charge DFT relaxed starting structures about the site. Where a first round of those gave a form of the wanted sort, with an even number of electrons, a learned potential proposed more. The lowest form of that sort was taken, which needn't be the lowest in the cell. Where hops were searched, it then settled, step by step, into any lower minimum that it reaches with its charge kept, either over less than 0.2 eV or, if that minimum is no hop away, by a way no higher than its lowest hop. The film wasn't annealed about it. The two added O stay bonded: as a molecule at 0, a superoxide at −1 and a peroxide at −2. Unlike other even forms, the molecule was relaxed with spin, as a triplet, and has to keep at least 1.4 of its spin of 2 on its own atoms. Two separate added O may lie lower, and so may the charge −4, as two oxide ions. The first starts lay within about 3.5 Å of the chosen O, and were followed wherever they relaxed to. No dispersion correction was added, which would lower a molecule's energy in the film. Its turning and rattling are treated as harmonic vibrations, which is crude in a wide void. A formation energy has the Fermi level at the same method's conduction edge, counts O from ½O₂ at rest, and has Kumagai and Oba's correction for a charge's images. A level (q/q′) is the Fermi level at which those charges' lowest forms tie. Unless they say otherwise, levels are counted from the same method's conduction edge in the perfect cell, with its atoms at rest, so a positive one is in the band. The valence edge is that cell's highest filled level, and a level under it means that the holes would rather be in the band. Two charges' forms may lie at different places, and what is calculated from both then includes the energy of that move. A site that has no such form, as one that traps nothing, has no value. At 30 sites of ten such defects in three compositions, r²SCAN's search was repeated with up to twice the starts and other random shakes. Of their 55 forms, 51 kept their energy within 0.05 eV. The other four differed by 0.3 to 0.5 eV (20 to 35% of r²SCAN's mean gap), two each way, so a search can miss a lower form. In cells four times as large, relaxed again in r²SCAN at the lower cutoff and with no new search, 55 formation energies moved by 0.13 eV, and 39 levels by 0.12 (root mean squares; both about 9% of that gap). Those of charged added O, of two holes and of two trapped electrons moved by up to 0.5. At the same structures, 16 r²SCAN levels differed in VASP by 0.04 eV, and 47 formation energies by 0.08 (root mean squares; 3 and 6% of that gap). From each method's conduction edge, 27 two-electron levels of added O, and of N, F or Cl in an O's place, lay on average 0.60 eV higher in r²SCAN than in the RPA with G₀W₀'s edge, and 0.42 higher in HSE06 (20 and 14% of G₀W₀'s gap). DD-PBE0's and HISS's differed from the RPA's by 2 and 4% of it (root mean squares). No energy or level of this defect in an amorphous film was compared with a measurement, so those and their trends with composition are unchecked. We found no sound measured energy of a peroxide of In, Ga or Zn. In crystals, the enthalpies of making Li₂O₂, SrO₂ and BaO₂ from their metals' oxides and O₂ were compared with measured ones, at 298 K and with r²SCAN's harmonic modes. HSE06's were too high by 0.29 eV for each added O (a root mean square; 49% of their size), which misses our bar of 0.2 eV, DD-PBE0's by 49%, HISS's by 41% and r²SCAN's by 27%. HSE06's changes between metals were off by 17% of the measured changes, within our bar of 50%. HSE06's gap of amorphous InGaZnO₄ is 21% under measured ones, and DD-PBE0's and HISS's are 8 to 9% over."], "members": [{"member": "cell 1, site 130", "r²SCAN": 0.25, "HSE06": 0.55, "DD-PBE0": 0.13, "HISS": 0.04, "HSE06, relaxed": 0.5}, {"member": "cell 2, site 78", "r²SCAN": 0.48, "HSE06": 0.73, "DD-PBE0": 0.3, "HISS": 0.17, "HSE06, relaxed": 0.68}, {"member": "cell 3, site 175", "r²SCAN": 0.36, "HSE06": 0.59, "DD-PBE0": 0.16, "HISS": 0.05, "HSE06, relaxed": 0.53}, {"member": "cell 4, site 160", "r²SCAN": 0.01, "HSE06": 0.31, "DD-PBE0": -0.11, "HISS": -0.2, "HSE06, relaxed": 0.26}, {"member": "cell 5, site 128", "r²SCAN": 0.71, "HSE06": 0.97, "DD-PBE0": 0.55, "HISS": 0.47, "HSE06, relaxed": 0.93}, {"member": "cell 6, site 174", "r²SCAN": 0.25, "HSE06": 0.48, "DD-PBE0": 0.03, "HISS": -0.21, "HSE06, relaxed": 0.43}, {"member": "cell 7, site 88", "r²SCAN": -0.39, "HSE06": -0.1, "DD-PBE0": -0.52, "HISS": -0.55, "HSE06, relaxed": -0.15}, {"member": "cell 8, site 135", "r²SCAN": 0.69, "HSE06": 0.89, "DD-PBE0": 0.44, "HISS": 0.21, "HSE06, relaxed": 0.84}], "agreement": {"margin": 0.05, "all methods": {"on_each_member's_sign": {"agree": 4, "disagree": 2, "too_close_to_tell": 2}, "on_each_pair's_order": {"agree": 23, "disagree": 0, "too_close_to_tell": 5}}, "HSE06 against r²SCAN": {"on_each_member's_sign": {"agree": 7, "disagree": 0, "too_close_to_tell": 1}, "on_each_pair's_order": {"agree": 25, "disagree": 0, "too_close_to_tell": 3}, "mean_difference": 0.258, "mean_absolute_difference_as_percent_of_the_mean_size": 65.6, "mean_absolute_difference_in_changes_between_members_as_percent_of_their_mean_size": 10.4}, "DD-PBE0 against r²SCAN": {"on_each_member's_sign": {"agree": 6, "disagree": 0, "too_close_to_tell": 2}, "on_each_pair's_order": {"agree": 25, "disagree": 0, "too_close_to_tell": 3}, "mean_difference": -0.172, "mean_absolute_difference_as_percent_of_the_mean_size": 43.9, "mean_absolute_difference_in_changes_between_members_as_percent_of_their_mean_size": 13.8}, "HISS against r²SCAN": {"on_each_member's_sign": {"agree": 4, "disagree": 1, "too_close_to_tell": 3}, "on_each_pair's_order": {"agree": 23, "disagree": 0, "too_close_to_tell": 5}, "mean_difference": -0.297, "mean_absolute_difference_as_percent_of_the_mean_size": 75.8, "mean_absolute_difference_in_changes_between_members_as_percent_of_their_mean_size": 32.4}, "HSE06, relaxed against r²SCAN": {"on_each_member's_sign": {"agree": 7, "disagree": 0, "too_close_to_tell": 1}, "on_each_pair's_order": {"agree": 25, "disagree": 0, "too_close_to_tell": 3}, "mean_difference": 0.208, "mean_absolute_difference_as_percent_of_the_mean_size": 52.9, "mean_absolute_difference_in_changes_between_members_as_percent_of_their_mean_size": 10.9}}}, {"quantity": "the formation energy at charge −2, in eV", "methods_and_checks": ["Plane-wave PAW DFT in our DFT code, in periodic amorphous cells of about 72 metal atoms that a learned potential quenched and r²SCAN relaxed. r²SCAN found the structures, and the hybrids are single points there. DD-PBE0 has 1/ε∞ of exact exchange, and HISS is a double range-separated hybrid. Each site is an O that was chosen beside its cell's widest void. \"HSE06, relaxed\" is no single point, but has each structure converged again in HSE06. At each charge DFT relaxed starting structures about the site. Where a first round of those gave a form of the wanted sort, with an even number of electrons, a learned potential proposed more. The lowest form of that sort was taken, which needn't be the lowest in the cell. Where hops were searched, it then settled, step by step, into any lower minimum that it reaches with its charge kept, either over less than 0.2 eV or, if that minimum is no hop away, by a way no higher than its lowest hop. The film wasn't annealed about it. The two added O stay bonded: as a molecule at 0, a superoxide at −1 and a peroxide at −2. Unlike other even forms, the molecule was relaxed with spin, as a triplet, and has to keep at least 1.4 of its spin of 2 on its own atoms. Two separate added O may lie lower, and so may the charge −4, as two oxide ions. The first starts lay within about 3.5 Å of the chosen O, and were followed wherever they relaxed to. No dispersion correction was added, which would lower a molecule's energy in the film. Its turning and rattling are treated as harmonic vibrations, which is crude in a wide void. A formation energy has the Fermi level at the same method's conduction edge, counts O from ½O₂ at rest, and has Kumagai and Oba's correction for a charge's images. A level (q/q′) is the Fermi level at which those charges' lowest forms tie. Unless they say otherwise, levels are counted from the same method's conduction edge in the perfect cell, with its atoms at rest, so a positive one is in the band. The valence edge is that cell's highest filled level, and a level under it means that the holes would rather be in the band. Two charges' forms may lie at different places, and what is calculated from both then includes the energy of that move. A site that has no such form, as one that traps nothing, has no value. At 30 sites of ten such defects in three compositions, r²SCAN's search was repeated with up to twice the starts and other random shakes. Of their 55 forms, 51 kept their energy within 0.05 eV. The other four differed by 0.3 to 0.5 eV (20 to 35% of r²SCAN's mean gap), two each way, so a search can miss a lower form. In cells four times as large, relaxed again in r²SCAN at the lower cutoff and with no new search, 55 formation energies moved by 0.13 eV, and 39 levels by 0.12 (root mean squares; both about 9% of that gap). Those of charged added O, of two holes and of two trapped electrons moved by up to 0.5. At the same structures, 16 r²SCAN levels differed in VASP by 0.04 eV, and 47 formation energies by 0.08 (root mean squares; 3 and 6% of that gap). From each method's conduction edge, 27 two-electron levels of added O, and of N, F or Cl in an O's place, lay on average 0.60 eV higher in r²SCAN than in the RPA with G₀W₀'s edge, and 0.42 higher in HSE06 (20 and 14% of G₀W₀'s gap). DD-PBE0's and HISS's differed from the RPA's by 2 and 4% of it (root mean squares). No energy or level of this defect in an amorphous film was compared with a measurement, so those and their trends with composition are unchecked. We found no sound measured energy of a peroxide of In, Ga or Zn. In crystals, the enthalpies of making Li₂O₂, SrO₂ and BaO₂ from their metals' oxides and O₂ were compared with measured ones, at 298 K and with r²SCAN's harmonic modes. HSE06's were too high by 0.29 eV for each added O (a root mean square; 49% of their size), which misses our bar of 0.2 eV, DD-PBE0's by 49%, HISS's by 41% and r²SCAN's by 27%. HSE06's changes between metals were off by 17% of the measured changes, within our bar of 50%. HSE06's gap of amorphous InGaZnO₄ is 21% under measured ones, and DD-PBE0's and HISS's are 8 to 9% over."], "members": [{"member": "cell 1, site 130", "r²SCAN": -0.19, "HSE06": -0.24, "DD-PBE0": -1.09, "HISS": -1.42, "HSE06, relaxed": -0.33}, {"member": "cell 2, site 78", "r²SCAN": 0.2, "HSE06": 0.22, "DD-PBE0": -0.6, "HISS": -0.7}, {"member": "cell 3, site 175", "r²SCAN": 0.62, "HSE06": 0.78, "DD-PBE0": -0.01, "HISS": -0.01, "HSE06, relaxed": 0.69}, {"member": "cell 4, site 160", "r²SCAN": -0.24, "HSE06": -0.05, "DD-PBE0": -0.85, "HISS": -0.87, "HSE06, relaxed": -0.17}, {"member": "cell 5, site 128", "r²SCAN": 0.68, "HSE06": 0.81, "DD-PBE0": 0.0, "HISS": -0.08, "HSE06, relaxed": 0.74}, {"member": "cell 6, site 174", "r²SCAN": -0.6, "HSE06": -0.56, "DD-PBE0": -1.41, "HISS": -1.61, "HSE06, relaxed": -0.65}, {"member": "cell 7, site 88", "r²SCAN": -0.44, "HSE06": -0.3, "DD-PBE0": -1.11, "HISS": -1.17, "HSE06, relaxed": -0.39}, {"member": "cell 8, site 135", "r²SCAN": 0.19, "HSE06": 0.22, "DD-PBE0": -0.62, "HISS": -0.84, "HSE06, relaxed": 0.13}], "agreement": {"margin": 0.05, "all methods": {"on_each_member's_sign": {"agree": 3, "disagree": 3, "too_close_to_tell": 2}, "on_each_pair's_order": {"agree": 23, "disagree": 2, "too_close_to_tell": 3}}, "HSE06 against r²SCAN": {"on_each_member's_sign": {"agree": 7, "disagree": 0, "too_close_to_tell": 1}, "on_each_pair's_order": {"agree": 25, "disagree": 0, "too_close_to_tell": 3}, "mean_difference": 0.0825, "mean_absolute_difference_as_percent_of_the_mean_size": 24.1, "mean_absolute_difference_in_changes_between_members_as_percent_of_their_mean_size": 17.5}, "DD-PBE0 against r²SCAN": {"on_each_member's_sign": {"agree": 4, "disagree": 2, "too_close_to_tell": 2}, "on_each_pair's_order": {"agree": 24, "disagree": 0, "too_close_to_tell": 4}, "mean_difference": -0.739, "mean_absolute_difference_as_percent_of_the_mean_size": 187.0, "mean_absolute_difference_in_changes_between_members_as_percent_of_their_mean_size": 21.7}, "HISS against r²SCAN": {"on_each_member's_sign": {"agree": 4, "disagree": 3, "too_close_to_tell": 1}, "on_each_pair's_order": {"agree": 23, "disagree": 2, "too_close_to_tell": 3}, "mean_difference": -0.865, "mean_absolute_difference_as_percent_of_the_mean_size": 219.0, "mean_absolute_difference_in_changes_between_members_as_percent_of_their_mean_size": 45.0}, "HSE06, relaxed against r²SCAN": {"on_each_member's_sign": {"agree": 7, "disagree": 0}, "on_each_pair's_order": {"agree": 19, "disagree": 0, "too_close_to_tell": 2}, "mean_difference": 0.0, "mean_absolute_difference_as_percent_of_the_mean_size": 16.9, "mean_absolute_difference_in_changes_between_members_as_percent_of_their_mean_size": 15.6}}}, {"quantity": "the barrier of the lowest hop found at charge 0 (O₂ moves to another place), in eV"}]}